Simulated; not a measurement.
{"formula": "La2NiGeO6", "space_group": "C2/m", "property": "magnetic ground state among collinear orders", "method": {"name": "r²SCAN+U (U = 2.4 eV on Ni)", "program": "dft", "known_error": "On oxides and halides with a U in our tests, it told rightly whether a magnet has a net moment or is an antiferromagnet in 158 of 184, missed measured ordered moments by 0.3 μB on average, and gave an order to 10 of 11 that really have none. Its competing phases and elements may have used any of our builds. Put on one zero, their energies agreed within 0.13 meV per atom in nine of ten, but about one magnetic run in fifty ended in another state."}, "notes": ["The moments are spins alone, and a site's is that within a sphere whose radius is about 0.4 of its atom's shortest bond.", "A label such as O1 counts that element's sites, in the structure's order.", "In our tests on oxides of divalent Mn or Ni, the gap in r²SCAN with a U was mostly too narrow, by up to 1.8 eV."], "caution": "Some of these results are doubtful; see the notes after them.", "structure": {"cell": {"a": 9.505, "b": 5.469, "c": 5.549, "beta": 125.39}, "sites": [["La", "4i", 0.2498, 0, 0.7443], ["Ni", "2a", 0, 0, 0], ["Ge", "2d", 0, 0.5, 0.5], ["O", "4i", 0.2611, 0, 0.1871], ["O", "8j", 0.0405, 0.2583, 0.3028]], "relaxed_in": "r²SCAN+U (U = 2.4 eV on Ni)", "starting_structure": "a calculated one from the Alexandria database"}, "values": {"magnetic_order": "antiferromagnetic", "kind_of_order_is_decided_in_this_method": true, "net_moment_μB_per_formula_unit": 0.0, "site_moments_μB": {"Ni": [1.69, -1.69], "O1": [0.03, -0.03], "O2": [0.03, -0.03]}, "list_of_orders": [{"order": "the ground state's order (spins opposed in 2/3 of the Ni–Ni pairs at 5.48 Å, half at 5.51 Å and all at 5.55 Å)", "energy_meV_per_magnetic_atom": -10.6}, {"order": "spins opposed in 2/3 of the Ni–Ni pairs at 5.48 Å, half at 5.51 Å and none at 5.55 Å", "energy_meV_per_magnetic_atom": -7.7}, {"order": "spins opposed in 2/3 of the Ni–Ni pairs at 5.48 Å, all at 5.51 Å and none at 5.55 Å", "energy_meV_per_magnetic_atom": -7.6}, {"order": "spins opposed in none of the Ni–Ni pairs at 5.48 Å, all at 5.51 Å and all at 5.55 Å", "energy_meV_per_magnetic_atom": -6.1}, {"order": "parallel spins", "energy_meV_per_magnetic_atom": 0}]}, "ground_state": {"method": "r²SCAN+U", "program": "dft", "energy_above_hull_meV_per_atom": 0}, "notes_on_the_results": {"notes": ["By their coarse meshes of k-points, the list's energies can be several meV off.", "Spins are opposed in 2/3 of the Ni–Ni pairs at 5.48 Å and in half at 5.51 Å. The spins form alternating (1 1 −1) layers, 3.9 Å apart.", "This is the lowest state found from seven collinear starts. The list's distances and energies, per Ni, are from rougher runs with fewer k-points, on the structure relaxed from parallel spins. With the full k-points, and relaxed only where that promised a gain, this state lies 10.6 meV per Ni below parallel spins. Relaxing this order promised next to no gain, so its structure is the one to which the parallel start relaxed. The list leaves out further states, from −6.0 up."]}}